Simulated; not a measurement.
{"formula": "NaSc2F7", "space_group": "Cmmm", "property": "relaxed structure and formation energy", "method": {"name": "r²SCAN", "program": "dft", "known_error": "On oxides and halides in our tests, it missed measured formation enthalpies by 0.07 eV per atom and volumes by 1% on average. Its competing phases and elements may have used any of our builds. Put on one zero, their energies agreed within 0.13 meV per atom in nine of ten, but about one magnetic run in fifty ended in another state."}, "notes": ["A learned potential took the relaxation's first steps, and DFT finished it. No distortion of lower symmetry was looked for, except any that an order of spins or orbitals brings, so the crystal may be unstable against one.", "The hull is built from a list of measured and predicted phases of these elements, in the same method. Most of those were relaxed by a learned potential and then loosely by DFT, which in a few left the potential's cell as it was.", "In our tests the cohesive energies of 22 transition metals missed by 0.4 eV per atom on average, and a compound carries its elements' errors in proportion.", "A label such as F1 counts that element's sites, in the structure's order.", "The formation energy is relative to bcc Na, hcp Sc (ferromagnetic in r²SCAN, unlike the real metal; the moments lower that metal by about 40 meV per Sc atom) and F₂ molecules.", "Our list of phases has no other structure of this formula, so none was compared.", "The gap of a halide in r²SCAN is typically 25 to 35% too narrow, by our tests."], "values": {"formation_energy_eV_per_atom": -3.981, "energy_above_hull_meV_per_atom": 40, "cohesive_energy_eV_per_atom": 5.51, "band_gap_eV": 6.59, "gap_is_direct": false, "least_direct_gap_eV": 6.65, "density_g_per_cm3": 3.01, "volume_Å3_per_atom": 13.58, "magnetic_order": "none", "dimensions_of_bonding": 3, "is_polar": false, "nearest_neighbours_Å": {"Sc–F": 2.01, "Na–F": 2.77}, "neighbours": {"Na": "10 F (8 at 2.77 and 2 at 3.03 Å)", "Sc": "7 F at 2.01 to 2.11 Å [ScF₇ pentagonal bipyramid]", "F1": "2 Sc at 2.02 Å (180° apart)", "F2": "2 Sc at 2.01 Å (172° apart) and 1 Na at 3.03 Å", "F3": "2 Sc at 2.10 and 2.11 Å (111° apart) and 2 Na at 2.77 Å"}, "shortest_distances_of_other_pairs_Å": {"Sc–Sc": 3.46, "Na–Sc": 3.75}, "lowest_mixture_of_other_formulas": [{"formula": "NaScF4", "space_group": "P3_1", "share_of_atoms": 0.6, "formation_energy_eV_per_atom": -3.865}, {"formula": "ScF3", "space_group": "Pm-3m", "share_of_atoms": 0.4, "formation_energy_eV_per_atom": -4.256, "structure_is_from": "the Materials Project"}], "energy_above_that_mixture_meV_per_atom": 40}, "structure": {"cell": {"a": 6.536, "b": 10.378, "c": 4.003}, "sites": [["Na", "2a", 0, 0, 0], ["Sc", "4j", 0, 0.3051, 0.5], ["F", "2c", 0.5, 0, 0.5], ["F", "4i", 0, 0.2916, 0], ["F", "8q", 0.1887, 0.141, 0.5]], "relaxed_in": "r²SCAN", "before_relaxation": {"source": "a calculated one from the Open Quantum Materials Database", "space_group": "Cmmm", "cell": {"a": 6.417, "b": 10.215, "c": 3.948}, "sites": [["Na", "2a", 0, 0, 0], ["Sc", "4j", 0, 0.3049, 0.5], ["F", "2c", 0.5, 0, 0.5], ["F", "4i", 0, 0.2895, 0], ["F", "8q", 0.187, 0.1371, 0.5]]}}, "notes_on_the_results": {"notes": ["Through its 10 F, Na shares faces with 2 Na and 4 Sc, and corners with 8 Sc. Through its 7 F, Sc shares faces with 2 Na, edges with 2 Sc, and corners with 4 Na and 3 Sc.", "The relaxed crystal is itself among the listed phases, one built by analogy with a form of KSc₂F₇.", "No moments survive from a start with parallel spins.", "The band gap is indirect, from Γ to the zone-boundary point k = (0, 1, 0). The least direct gap lies at the zone-boundary point k = (0, 1, 0). Here k is in the reciprocal axes of the conventional cell."]}, "run_times": {"relaxation_and_ground_state": ["The learned potential PET-MAD, first guess at the structure, which DFT may not use (10 atoms): 16 s on 4 vCPUs (Intel Xeon).", "r²SCAN single point, 2 runs (10 atoms): 5 s (72 k-points, spin-polarised) and 8 s (288 k-points) on 4 vCPUs (Intel Xeon).", "r²SCAN relaxation (10 atoms, 72 k-points, 6 steps): 8 s on 4 vCPUs (Intel Xeon).", "r²SCAN single point with band energies, 2 runs (10 atoms, 72 k-points): 4 s (bands at 8 k-points) and 8 s (bands at 86 k-points) on 4 vCPUs.", "Together these used 3.3 vCPU-minutes."]}}